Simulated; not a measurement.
{"material": "amorphous InGaZnO₄", "defect": "La in place of In", "method": "These results are calculated by density functional theory, in the hybrid HSE06 unless a key names another functional. The film is modelled by 6 periodic cells, with no surface, which were chosen from 8 for a low energy and a wide gap. First the learned potential PET-MAD-S 1.6 quenched them from the melt at about 60 K/ps, with springs to keep hot anions from pairing. r²SCAN then aged each by keeping whichever of over 100 local disturbances lowered it, and r²SCAN+rVV10 relaxed it to zero stress. Plain r²SCAN then relaxed its atoms once more. Each site is a random In atom of a cell. The film only relaxes about the defect, and isn't melted or annealed with it, so an impurity that was there during growth may be bonded otherwise. Our plane-wave PAW DFT code relaxed each charge at fixed volume and spin, first in r²SCAN (500 eV) from distorted starts and from the neighbouring charges' structures, and then in HSE06 (450 eV) from the best of those, at the k-point (¼, ¼, ¼), with Γ too for the band edges. Spin–orbit coupling and zero-point motion are left out. Charged cells have Kumagai and Oba's correction, and vertical levels that of Gake et al., both in our own code, with the film's dielectric constants from perturbation theory in r²SCAN, at Γ in one to three of its cells.", "known_error": "In our tests, mostly on vacancies, H and main-group guests in oxides and nitrides, a site's thermodynamic level in HSE06 moved by 0.05 eV in VASP at the same structures (root mean square), by 0.2 in a cell four times as large, and by 0.2 with 60% more starts, which moved a mean of six sites by 0.1. Most hardly moved, and a few by 1 eV or more. Those starts moved HSE06's vertical levels by 0.4 eV, and formation energies in both HSE06 and r²SCAN by 0.2, apart from two sites in Si₃N₄. Where we compared them, HSE06's gaps of such cells lay from about 1.5 eV under measured ones (SiO₂ and AlN) to about 1 over (Nb₂O₅), so whether a level near an edge is in a real film's gap isn't settled.", "check_against_measurements": "In HSE06, eleven vertical levels in amorphous oxides were 0.9 eV from measured absorption, photoemission and detrapping energies (root mean square), which misses our bar of 0.6, though an absorption also has the attraction that these leave out. The error in a change was 1.2 eV, against 2.1 for predicting none. HSE06's thermodynamic levels in two silicate glasses failed against redox potentials in melts: under 80% of pairs were in order, and changes were worse than predicting none. A melt compensates each charge and these cells don't, and the errors follow the defect's charge, by about 1 eV for each unit.", "definitions": "A level is the Fermi level at which two relaxed charges are equal in energy, whatever barrier lies between them. A vertical level keeps the atoms of its first charge, and has no attraction between electron and hole. Each method's edges are its own highest filled and lowest empty levels of the same cell with nothing added. They can be tail states, and they and the film's own traps can lie on the miscoordinated atoms that a fast quench leaves. U is the level at which a charge gains an electron less that at which it loses one. It is given only at sites where every carrier is on or beside the defect, and the spin on the La changes in both steps with no bond between anions made or broken, so its mean needn't be the difference of the mean levels. A carrier counts as spread if under about half of it lies in a sphere of 15 atoms' volume. So small a cell can't hold a shallow, hydrogen-like state. A state with no unpaired electron is spin-restricted. Each method has its own state of each charge, which is the lowest that it found, except that one with a spread carrier has to be 0.7 eV lower to count, and one with a carrier trapped elsewhere 0.5 eV. Charges that weren't tried can be lower, as the film itself can trap further carriers. A bond is any contact within 0.45 Å of the covalent radii's sum that no third atom bridges at over 80°. Formation energies have the Fermi level at the method's own valence edge, and exchange atoms with double hcp La and tetragonal In. They leave out what the glass itself gained, where undoing the defect shows a gain. If the La held all the change, its formal valence would be the charge plus 3. An atom's spin or share is that in its Voronoi cell.", "charges_tried": ["+1", "0", "−1"], "site": "6 of 6", "place_angstrom": [6.59, 5.05, 0.94], "bonds_of_the_In_that_was_there_in_r2scan": "O at 2.04, O at 2.09, O at 2.10, O at 2.11, O at 2.26 Å", "the_host_cells_atoms_by_number_of_bonds_in_r2scan": {"Ga": {"4": 10, "5": 4, "6": 1}, "In": {"5": 8, "6": 7}, "O": {"3": 29, "4": 31}, "Zn": {"3": 1, "4": 10, "5": 4}}, "structure_before_relaxing_made_from_the_r2scan_host": {"lattice_angstrom": [[10.852, 0.009, 0.116], [0.005, 11.096, 0.023], [0.115, 0.02, 10.898]], "positions_angstrom": {"Ga1": [1.98, 8.16, 0.97], "Ga2": [5.51, 4.21, 3.62], "Ga3": [10.78, 1.68, 2.45], "Ga4": [3.16, 4.22, 8.77], "Ga5": [2.85, 0.72, 4.8], "Ga6": [7.01, 8.14, 6.9], "Ga7": [9.15, 3.21, 10.74], "Ga8": [-0.01, 5.17, 2.72], "Ga9": [3.76, 7.09, 9.47], "Ga10": [5.55, 5.18, 7.57], "Ga11": [4.86, 7.73, 2.02], "Ga12": [4.9, 6.99, 5.09], "Ga13": [1.64, 10.48, 9.37], "Ga14": [3.97, 1.52, 7.95], "Ga15": [0.06, 2.41, 5.04], "In16": [0.74, 5.44, 10.12], "In17": [9.33, 0.13, 10.84], "In18": [3.83, 9.48, 6.91], "In19": [6.89, 8.58, 10.39], "In20": [1.81, 6.89, 6.87], "In21": [9.7, 8.4, 8.48], "In22": [9.42, 7.43, 0.89], "In23": [0.25, 2.29, 8.01], "In24": [10.63, 9.72, 3.07], "In25": [7.03, 9.74, 2.78], "In26": [8.84, 0.07, 5.67], "In27": [7.78, 1.88, 2.81], "In28": [2.65, 11.22, 1.82], "In29": [6.36, 1.34, 10.68], "O30": [7.24, 0.03, 4.24], "O31": [2.4, 2.44, 8.46], "O32": [6.36, 2.83, 1.26], "O33": [9.89, 6.07, 4.13], "O34": [5.69, 9.21, 1.35], "O35": [6.45, 10.56, 9.72], "O36": [4.61, 5.48, 9.2], "O37": [4.25, 0.77, 0.54], "O38": [7.52, 0.29, 1.38], "O39": [4.84, 8.38, 10.06], "O40": [3.23, 7.75, 5.34], "O41": [2.32, 6.85, 10.66], "O42": [8.4, 1.73, 9.76], "O43": [2.53, 4.11, 10.57], "O44": [-0.14, 0.96, 6.41], "O45": [4.26, 1.05, 6.19], "O46": [8.71, 8.5, 2.8], "O47": [10.74, 3.49, 9.83], "O48": [7.59, 7.55, 8.59], "O49": [2.96, 8.03, 8.11], "O50": [9.97, 6.67, 9.68], "O51": [7.92, 4.44, 10.33], "O52": [2.38, 10.36, 5.8], "O53": [7.41, 1.24, 6.77], "O54": [4.79, 6.08, 1.21], "O55": [9.07, 9.21, 10.45], "O56": [1.63, 5.49, 5.31], "O57": [1.62, 2.02, 1.53], "O58": [10.26, 9.62, 5.09], "O59": [10.41, 0.04, 1.59], "O60": [4.02, 0.57, 3.37], "O61": [1.85, 5.41, 2.53], "O62": [0.33, 8.14, 1.71], "O63": [2.05, 2.44, 4.96], "O64": [2.31, 9.88, 11.06], "O65": [9.35, 2.55, 1.52], "O66": [4.03, 3.65, 2.54], "O67": [5.84, 9.59, 6.77], "O68": [3.09, 8.12, 2.42], "O69": [3.36, 10.88, 8.65], "O70": [6.24, 2.58, 4.07], "O71": [5.53, 6.85, 6.8], "O72": [7.85, 7.39, 5.49], "O73": [10.42, 3.55, 6.54], "O74": [10.58, 7.14, 6.85], "O75": [5.79, 7.75, 3.66], "O76": [4.19, 3.95, 7.16], "O77": [1.3, 11.23, 3.43], "O78": [8.48, 9.68, 7.24], "O79": [10.24, 5.44, 1.14], "O80": [9.61, 1.44, 4.08], "O81": [7.25, 4.56, 7.67], "O82": [7.41, 6.98, 0.69], "O83": [0.5, 0.83, 9.68], "O84": [4.46, 5.23, 4.71], "O85": [0.61, 9.52, 8.22], "O86": [7.01, 5.08, 3.0], "O87": [1.76, 5.32, 8.25], "O88": [5.48, 2.07, 8.86], "O89": [0.21, 3.41, 3.37], "Zn90": [6.93, 10.81, 7.91], "Zn91": [4.45, 10.25, 10.31], "Zn92": [3.23, 5.01, 1.14], "Zn93": [7.74, 6.73, 3.68], "Zn94": [10.51, 5.32, 5.87], "Zn95": [1.59, 2.38, 10.54], "Zn96": [7.19, 2.69, 8.01], "Zn97": [9.67, 7.8, 5.23], "Zn98": [2.2, 3.36, 3.05], "Zn99": [2.99, 4.13, 5.66], "Zn100": [5.96, 1.13, 5.34], "Zn101": [0.63, 10.22, 6.4], "Zn102": [4.82, 1.91, 2.2], "Zn103": [8.26, 5.74, 8.96], "Zn104": [2.43, 6.71, 3.83], "La105": [6.59, 5.05, 0.94]}}, "gap_in_hse06_ev": 2.77, "gap_in_r2scan_ev": 1.54, "levels": [{"charges": "+1/0", "above_valence_edge_in_hse06_ev": 0.62, "below_conduction_edge_in_hse06_ev": 2.15, "above_valence_edge_in_r2scan_ev": -0.17, "notes_on_hse06": ["Here the spin changes on the atoms beside the La, and hardly on the La itself."]}, {"charges": "0/−1", "above_valence_edge_in_hse06_ev": null, "below_conduction_edge_in_hse06_ev": null, "notes_on_hse06": ["Here there is no value, as a carrier is spread over the cell at charge −1."]}], "vertical_levels": [{"from_charge": "+1", "to_charge": "0", "above_valence_edge_in_hse06_ev": 2.09, "below_conduction_edge_in_hse06_ev": 0.68}], "states_in_hse06": [{"charge": "+1", "unpaired_electrons": 1, "carriers": "on or beside the defect", "lowest_of_the_charges_tried_at_fermi_levels": "below 0.62 eV", "formation_energy_in_r2scan_ev": -4.51, "correction_included_in_hse06_ev": 0.22, "bonds_of_the_added_La": "O at 2.27, O at 2.31, O at 2.37, O at 2.38, O at 2.48, O at 2.73, O at 2.85 Å", "atoms_with_most_spin": [{"atom": "O82", "spin": 0.8, "from_the_added_atom_angstrom": 2.5, "bonds": "In at 2.16, In at 2.17, La at 2.48 Å"}, {"atom": "O34", "spin": 0.12, "from_the_added_atom_angstrom": 4.2, "bonds": "Ga at 1.82, In at 2.01, In at 2.12 Å"}], "other_minima": [{"uncorrected_energy_over_this_in_hse06_ev": -0.3, "unpaired_electrons": 1, "carriers": "some trapped elsewhere in the film"}], "unpaired_electrons_tried_in_either_method": [1], "starts": {"HSE06": 4, "r²SCAN": 13}, "largest_force_ev_per_angstrom": 0.009, "relaxed_positions_of_atoms_that_moved_over_0.15_angstrom": {"Ga1": [1.96, 8.35, 0.84], "Ga11": [4.73, 8.01, 2.14], "Ga13": [1.57, 10.54, 9.22], "In19": [6.88, 8.64, 10.25], "In25": [7.18, 9.68, 2.84], "In28": [2.74, 11.08, 1.89], "In29": [6.39, 1.18, 10.72], "O32": [6.42, 2.62, 1.29], "O34": [6.06, 8.95, 1.33], "O37": [4.33, 0.61, 0.6], "O40": [3.09, 7.65, 5.3], "O46": [8.74, 8.32, 2.77], "O51": [8.06, 4.59, 10.43], "O54": [4.45, 6.4, 1.42], "O56": [1.57, 5.34, 5.53], "O64": [2.21, 10.0, 10.86], "O68": [3.11, 8.91, 2.15], "O75": [5.62, 7.96, 3.77], "O82": [7.4, 6.9, 0.51], "O85": [0.63, 9.48, 8.07], "O86": [6.8, 5.2, 2.84], "Zn91": [4.32, 10.28, 10.2], "Zn92": [2.94, 5.32, 1.14], "Zn101": [0.68, 10.21, 6.26], "Zn104": [2.4, 6.37, 4.08], "La105": [5.98, 4.86, 0.63]}}, {"charge": "0", "unpaired_electrons": 0, "lowest_of_the_charges_tried_at_fermi_levels": "above 0.62 eV", "formation_energy_in_r2scan_ev": -4.68, "bonds_of_the_added_La": "O at 2.29, O at 2.29, O at 2.35, O at 2.36, O at 2.45, O at 2.78, O at 3.04 Å", "unpaired_electrons_tried_in_either_method": [0], "starts": {"HSE06": 1, "r²SCAN": 7}, "largest_force_ev_per_angstrom": 0.017, "relaxed_positions_of_atoms_that_moved_over_0.15_angstrom": {"Ga1": [1.88, 8.31, 0.86], "Ga5": [2.99, 0.79, 4.89], "Ga11": [4.65, 8.06, 2.14], "Ga13": [1.59, 10.49, 9.22], "In28": [2.71, 11.05, 1.91], "O32": [6.4, 2.66, 1.29], "O40": [3.04, 7.64, 5.3], "O45": [4.33, 1.2, 6.23], "O51": [8.03, 4.38, 10.24], "O54": [4.45, 6.45, 1.37], "O56": [1.58, 5.32, 5.55], "O64": [2.21, 9.95, 10.87], "O68": [2.98, 8.87, 2.23], "O75": [5.58, 7.89, 3.76], "O82": [7.4, 6.93, 0.49], "O85": [0.64, 9.46, 8.05], "O86": [6.82, 5.22, 2.88], "Zn92": [3.03, 5.24, 1.19], "Zn93": [7.5, 6.82, 3.61], "Zn99": [3.0, 4.03, 5.78], "Zn101": [0.7, 10.18, 6.22], "Zn104": [2.29, 6.4, 4.08], "La105": [6.15, 5.01, 0.64]}}, {"charge": "−1", "unpaired_electrons": 1, "carriers": "some spread over the cell", "bonds_of_the_added_La": "O at 2.29, O at 2.29, O at 2.34, O at 2.36, O at 2.44, O at 2.76, O at 3.03 Å", "atoms_with_most_spin": [{"atom": "In23", "spin": 0.03, "from_the_added_atom_angstrom": 6.5, "bonds": "O at 2.10, O at 2.13, O at 2.13, O at 2.16, O at 2.25 Å"}], "unpaired_electrons_tried_in_either_method": [1], "starts": {"HSE06": 2, "r²SCAN": 8}, "largest_force_ev_per_angstrom": 0.023, "relaxed_positions_of_atoms_that_moved_over_0.15_angstrom": {"Ga1": [1.88, 8.31, 0.86], "Ga5": [2.98, 0.81, 4.89], "Ga11": [4.66, 8.06, 2.14], "Ga12": [4.75, 6.98, 5.11], "Ga13": [1.6, 10.49, 9.22], "In20": [1.69, 6.91, 6.96], "In28": [2.71, 11.06, 1.91], "O32": [6.39, 2.67, 1.29], "O40": [3.03, 7.66, 5.31], "O45": [4.33, 1.22, 6.23], "O51": [8.03, 4.39, 10.24], "O54": [4.45, 6.46, 1.36], "O56": [1.57, 5.34, 5.55], "O64": [2.22, 9.95, 10.87], "O68": [2.98, 8.87, 2.24], "O70": [6.35, 2.69, 4.1], "O75": [5.57, 7.88, 3.75], "O82": [7.39, 6.93, 0.49], "O85": [0.64, 9.45, 8.05], "O86": [6.82, 5.22, 2.88], "Zn92": [3.03, 5.25, 1.2], "Zn93": [7.5, 6.83, 3.61], "Zn100": [6.04, 1.25, 5.36], "Zn101": [0.7, 10.18, 6.22], "Zn104": [2.24, 6.45, 4.08], "La105": [6.14, 5.01, 0.63]}}]}